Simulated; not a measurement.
{"formula": "PdPtSbO6", "space_group": "C2/c", "property": "refractive index and optical absorption", "method": {"name": "r²SCAN by independent particles, moved to HSE06's gap, without excitons, local fields, phonons or spin–orbit coupling", "program": "dft", "known_error": "We have no test on magnets, and in our tests on 54 other crystals with direct gaps over 1.2 eV, it missed the refractive index measured below the gap by 3% on average."}, "notes": ["Spin–orbit coupling, which is left out, may change the gap and this spectrum.", "The onsets share the error of HSE06's gap. In our one test on a magnet of a 4d or 5d metal HSE06's gap was about 2 eV wider than the measured one, and in 44 magnetic insulators of 3d metals it missed by 0.7 eV on average.", "The remaining notes are on the crystal's structure and ground state.", "r²SCAN can choose the wrong magnetic order, or give one to a crystal that really has none."], "caution": "Some of these results are doubtful; see the notes after them.", "values": {"refractive_index_at_long_wavelengths": 3.22, "electronic_permittivity": 10.4, "refractive_index_at_589_nm": 3.35, "refractive_index_at_589_nm_by_polarisation": {"along b": 2.85, "at 6° from c": 3.59, "nearly perpendicular to the bc plane": 3.66}, "birefringence_at_long_wavelengths": 0.274, "birefringence_at_589_nm": 0.811, "abbe_number": null, "onset_of_direct_absorption_at_1_per_μm_eV": 1.31, "onset_above_band_gap_eV": 0.12, "onset_of_direct_absorption_at_10_per_μm_eV": 1.58, "direct_absorption_at_589_nm_per_μm": 36, "efficiency_of_an_ideal_solar_cell_0.5_μm_thick_by_direct_absorption_percent": 29.1}, "structure": {"cell": {"a": 5.27, "b": 8.842, "c": 8.816, "beta": 92.99}, "sites": [["Pd", "4a", 0, 0, 0], ["Pt", "4e", 0, 0.329, 0.25], ["Sb", "4e", 0, 0.6632, 0.25], ["O", "8f", 0.1411, 0.4968, 0.1304], ["O", "8f", 0.1678, 0.1778, 0.6292], ["O", "8f", 0.1697, 0.1716, 0.1255]], "relaxed_in": "r²SCAN", "starting_structure": "a calculated one from the Alexandria database"}, "ground_state": {"method": "r²SCAN", "program": "dft", "energy_above_hull_meV_per_atom": 62, "magnetic_order": "antiferromagnetic"}, "notes_on_the_results": {"notes": ["Every transition is moved up by 1.11 eV, which makes the least direct gap 1.31 eV, as in HSE06. The band gap in HSE06 is 1.19 eV, and without phonons nothing is absorbed between the two.", "The transition across r²SCAN's least direct gap is forbidden or nearly so: its Kane energy 2|p|²/m is under 0.01 eV. No transition at that point up to 3.0 eV higher has a mean Kane energy of 1 eV.", "The polarisations' onsets lie close together: their spread, from where one reaches 1 per μm to where all do, is 0.06 eV.", "Up to 8 eV, the mean ε₂, smoothed by 0.1 eV, has peaks of 13 at 1.8 eV and 7.4 at 5.4 eV.", "Light of 589 nm lies above the direct gap, so the index there is the real part of a complex one, which we haven't tested and which can change fast with the wavelength. The mean index doesn't rise from 656 nm to 486, where it is 3.34 and 2.31, so it has no Abbe number.", "Sunlight (AM1.5G) offers 40.3 mA/cm² above the band gap of 1.19 eV, of which a film 500 nm thick on a mirror, with no reflection at its front, absorbs 35.3 by direct transitions. With only the radiative loss of a perfect absorber with that gap, a film's efficiency would be 29.1%. That is as uncertain as the absorption near the edge.", "The shift exceeds the gap that it corrects, so the strength of the absorption near the edge is uncertain. Where that absorption is strong, the index is uncertain too, even at long wavelengths. In a magnet one shift for all transitions is crude, and those within an ion's own shell, which colour many such crystals, are missing. If p, d or f levels of Pt and Sb form a band edge, spin–orbit coupling mixes them, which can brighten a weak or forbidden transition, though not one that parity forbids.", "HSE06 can hold up moments and open a false gap in a compound of a 4d or 5d metal that is really a metal, as many ruthenates and molybdates are.", "The remaining notes are on the crystal's structure and ground state.", "The crystal's relaxation began in space group P-31c with 18 atoms in the primitive cell, and didn't keep that symmetry.", "The ground state's band edges weren't searched for again with spin–orbit coupling, so its gap with that may be too wide.", "Without a U, the gap in r²SCAN of a compound with moments on an open d shell can be several times too narrow."]}, "run_times": {"this_property": ["HSE06 single point with band energies (36 atoms, 16 k-points, bands at 8 k-points, spin-polarised): 1.7 min on 16 vCPUs (AMD EPYC).", "r²SCAN single point with independent-particle optics (36 atoms, 300 k-points, 309 bands, k·p interpolation between the k-points, spin-polarised): 6.5 min on 16 vCPUs (AMD EPYC).", "r²SCAN single point with independent-particle optics (36 atoms, 300 k-points, 1 k-point for the optics, 81 empty bands, spin-polarised): 2.3 min on 16 vCPUs (AMD EPYC).", "Together these used 2.8 vCPU-hours."]}}